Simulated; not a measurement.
{"formula": "Rb2U3OsO12", "space_group": "C2/m", "property": "band gap", "method": {"name": "HSE06, without phonons or spin–orbit coupling", "program": "dft", "known_error": "We have no test on such magnets, and in our tests on four magnetic dioxides of actinides HSE06 missed the measured gap by 0.3 eV on average."}, "notes": ["Whether the gap is direct is judged in the zone of the magnetic cell, which is twice as large as the crystal's primitive cell and folds its bands.", "HSE06 with spin–orbit coupling isn't set up here for magnets.", "Spin–orbit coupling, which is left out, splits a partly filled f shell, and may change this gap markedly.", "The remaining notes are on the crystal's structure and ground state.", "A partly filled 5f shell has several states in r²SCAN, and a calculation can end in one that is up to 0.1 eV per atom above the lowest, with another gap and another ranking of the magnetic orders. An order of the 5f electrons can distort a crystal far more here than it really does: in our tests it strained a cubic one by 3.5%.", "The ground state's moments on uranium are the spins alone, without the orbital moments that spin–orbit coupling brings. The real moments on uranium, and their order, may be quite different, or they may vanish.", "r²SCAN puts the filled 5f levels of uranium too high and the empty ones too low, so the real gap may be much wider than r²SCAN's, as it was by 1.5 to 2 eV in our tests of three dioxides.", "The ground state's band edges weren't searched for again with spin–orbit coupling, so its gap with that may be too wide. The ground state's two gaps alone don't show whether spin–orbit coupling has inverted the bands.", "The magnetic orders were compared without spin–orbit coupling, which is strong on Os, and can change which is lowest.", "r²SCAN can choose the wrong magnetic order, or give one to a crystal that really has none."], "caution": "Some of these results are doubtful; see the notes after them.", "values": {"band_gap_eV": 2.2, "gap_type": "indirect, but nearly direct", "least_direct_gap_eV": 2.23, "band_gap_with_spin_orbit_eV": null}, "structure": {"cell": {"a": 13.035, "b": 7.901, "c": 7.551, "beta": 123.11}, "sites": [["Rb", "4i", 0.3491, 0, 0.0873], ["U", "2a", 0, 0, 0], ["U", "4f", 0.25, 0.25, 0.5], ["Os", "2c", 0, 0, 0.5], ["O", "4i", 0.0624, 0, 0.7988], ["O", "4i", 0.3186, 0, 0.5601], ["O", "8j", 0.1179, 0.1747, 0.5554], ["O", "8j", 0.1353, 0.1961, 0.1834]], "relaxed_in": "r²SCAN", "starting_structure": "a calculated one from the Alexandria database"}, "ground_state": {"method": "r²SCAN", "program": "dft", "energy_above_hull_meV_per_atom": 38, "band_gap_eV": 0.42, "band_gap_with_spin_orbit_eV": 0.19, "magnetic_order": "antiferromagnetic"}, "notes_on_the_results": {"notes": ["HSE06's state is the lower of two that were found with the d or f orbitals filled differently, by 2 meV per atom.", "HSE06 can hold up moments and open a false gap in a compound of a 4d or 5d metal that is really a metal, as many ruthenates and molybdates are.", "The remaining notes are on the crystal's structure and ground state.", "The crystal's relaxation began in space group R-3m with 18 atoms in the primitive cell, and didn't keep that symmetry."]}, "run_times": {"this_property": ["HSE06 single point with band energies, 2 runs (36 atoms, 18 k-points, bands at 6 k-points, spin-polarised): 15 to 17 min each on 32 vCPUs (Intel Xeon).", "PBEsol+U single point, 2 runs (36 atoms, 4 k-points, spin-polarised): 53 to 80 s each on 4 vCPUs (Intel Xeon).", "PBEsol+U search for the lowest filling of the orbitals (36 atoms, 4 k-points, spin-polarised, light settings): 7.4 min on 4 vCPUs (Intel Xeon).", "Together these used 18 vCPU-hours."]}}